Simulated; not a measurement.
{"material": "P-6m2 WC(10-10) on P6₃/mmc MnBi(10-10)", "family": "joints between two conductors", "design": {"substrate": "MnBi", "film": "WC", "fit": 1}, "method": "One abrupt interface between two stoichiometric slabs in vacuum, at 0 K, with the film strained to the substrate. Indices are on the axes of each space group's standard setting. Each crystal was relaxed beforehand in r²SCAN+rVV10 in VASP. The learned potential PET-MAD ranked its faces and endings, and with D3 chose the arrangement, and but for magnetic metals and some other magnets set the film's thinning and inner displacements and each slab's far face, which DFT holds as they are. r²SCAN+rVV10 in our DFT code (PAW, 480 eV, dipole correction) relaxed up to 6 Å on each side of the interface, and the same atoms of each slab alone, for up to three pairs of endings. The values are those of the pair with the highest work of separation less the cost of its two cuts, which is the potential's less what the bare slabs gain in DFT.", "check_against_measurements": {"summary": "The works were compared with published values for 30 pairs. The 6 pairs of solid elements, whose values rest on estimated surface energies, were 0.27 J/m² off (root mean square), but the 24 of a metal on a carbide, nitride or boride, mostly measured as liquid drops and then raised by 28% (the median by which the solid metals' calculated surface energies exceed their liquids' measured surface tensions), were 1.3 J/m² too high on average, and their differences hardly beat predicting none (1.15 against 1.26 J/m²). The work functions of 41 faces, nearly all of elements, were 0.31 eV off, and 0.11 eV too low on average. Works between other compounds, and the distance, are unchecked. About a fifth of the library was added after this comparison: most of its magnets, ordered alloys and semimetals, every crystal of over 24 atoms, and those with Pr, Nd or a noble gas.", "properties": {"work of separation": {"bar": "missed, with an error in a change of 1.18 J/m², against a bar of 0.45 and 1.44 for predicting no change", "least_change_taken_as_resolved": "1.45 J/m²"}, "contact potential": {"bar": "missed, with an error in a change of 0.41 eV, against a bar of 0.30 and 0.82 for predicting no change", "least_change_taken_as_resolved": "0.45 eV"}}}, "warnings": ["r²SCAN often makes a magnetic metal's moments too large, as it may MnBi's.", "Nothing tests how far the two crystals would react in time, or whether this interface could be grown. Other faces, endings or oxygen contents can give very different values."], "caution": "Some of these results are doubtful; see the notes after them.", "substrate": {"formula": "MnBi", "space_group": "P6_3/mmc", "lattice_lengths_A": [4.28, 4.28, 5.998], "face": "(10-10)", "cells_in_the_ending": 1, "outer_planes_before_relaxing": "Bi, Mn₂ at 1.2 Å, Bi at 2.5 Å", "on_the_relaxed_bare_face": "each element's outermost atom lies at a depth of 0.0 Å for Bi and 1.3 Å for Mn", "bare_work_function_eV": 4.42}, "film": {"formula": "WC", "space_group": "P-6m2", "lattice_lengths_A": [2.905, 2.905, 2.833], "face": "(10-10)", "cells_in_the_ending": 1, "outer_planes_before_relaxing": "C, W at 0.8 Å, C at 2.5 Å", "on_the_relaxed_bare_face": "each element's outermost atom lies at a depth of 0.0 Å for C and 0.6 Å for W", "note": "The lattice lengths are the unstrained crystal's, and the bare levels the strained film's.", "bare_work_function_eV": 5.39}, "fit": "6 cells of WC(10-10) on 2 of MnBi(10-10), with [1-210] along [0001], in 51.3 Å² and 92 atoms; the film is strained by +3.2% and +0.7% in the plane and −1.1% along its normal", "values": {"work_of_separation_J_per_m2": 1.59, "shortest_distance_across_A": 2.01, "contact_potential_eV": 0.97}, "standard_errors": {}, "definitions": {"work_of_separation_J_per_m2": "The energy to part the interface into two relaxed slabs, with the film still strained.", "shortest_distance_across_A": "The shortest distance between an atom of the substrate and one of the film.", "contact_potential_eV": "The film's work function less the substrate's, on the bare faces that join."}, "search": ["the learned potential PET-MAD, with D3's dispersion, relaxed 32 placings, and has a work of separation of 0.82 J/m² for this one", "MnBi ends, before relaxing and in one cell of its face, in Bi, Mn₂ at 1.2 Å, Bi at 2.5 Å", "WC ends, before relaxing and in one cell of its face, in C, W at 0.8 Å, C at 2.5 Å", "the potential has no spin, and was given Ti in place of Mn", "in the search, magnetic MnBi kept its bulk's structure throughout"], "other_endings": [], "bonding": "shortest distance across 2.01 Å (C–Mn, the film's atom first); contacts within 1.17 times their covalent radii and 0.7 Å of both atoms' shortest: C–Mn 1.9 per nm² at 2.01 Å, C–Bi 3.9 per nm² at 2.32 Å", "magnetism": ["bulk MnBi is ferromagnetic, with 4.0 µB on Mn and 3.9 µB for each formula unit, which came lowest from 6 collinear starts in VASP's r²SCAN before it was relaxed, by 113 meV for each magnetic atom; longer and non-collinear orders weren't tried, and the real crystal's may differ", "in our DFT code's spheres, which differ from VASP's, its magnetic atoms nearest the interface have 3.6 µB on Mn, against 4.2 µB on Mn at the bare face; inside the slab they have 4.1 µB on Mn", "with spins started as in the bulk, the joined cell has 63.1 µB, and its parts 63.0"], "moments_of_the_structures_atoms_bohr_magnetons": [-0.24, 4.2, 4.2, -0.17, -0.17, 4.06, 4.06, -0.17, -0.16, 4.07, 4.11, -0.14, -0.14, 3.58, 4.11, -0.03, -0.24, 4.2, 4.2, -0.17, -0.17, 4.07, 4.06, -0.17, -0.17, 4.07, 4.11, -0.17, -0.14, 4.11, 4.07, -0.03, 0.31, -0.0, 0.0, -0.01, -0.0, -0.0, 0.0, -0.0, 0.02, -0.07, -0.31, -0.0, 0.0, 0.01, -0.0, -0.0, -0.0, -0.0, -0.0, 0.01, 0.31, -0.0, -0.0, -0.01, -0.0, -0.0, -0.0, -0.0, 0.02, -0.1, -0.31, -0.0, -0.0, 0.01, 0.0, -0.0, -0.0, -0.01, 0.01, -0.08, 0.31, -0.0, -0.0, -0.01, -0.0, -0.0, -0.0, -0.0, 0.02, -0.07, -0.31, -0.0, -0.0, 0.01, 0.0, -0.0, -0.0, -0.0, 0.01, 0.01], "structure": {"cell_A": [[0.0, 5.998, 0.0], [-8.56, 0.0, 0.0], [0.0, 0.0, 40.32]], "symbols": "Bi Mn Mn Bi Bi Mn Mn Bi Bi Mn Mn Bi Bi Mn Mn Bi Bi Mn Mn Bi Bi Mn Mn Bi Bi Mn Mn Bi Bi Mn Mn Bi W C W C W C W C W C W C W C W C W C W C W C W C W C W C W C W C W C W C W C W C W C W C W C W C W C W C W C W C W C W C", "substrate_atoms": 32, "positions_from_the_learned_potential_A": [[-4.28, 1.5, 7.07], [-2.14, 0.0, 8.3], [-2.14, 3.0, 8.3], [-0.0, 4.5, 9.54], [-2.14, 1.5, 10.77], [-0.0, 0.0, 12.01], [-0.0, 3.0, 12.01], [-2.14, 4.5, 13.24], [-4.28, 1.5, 14.48], [-2.14, 0.0, 15.71], [-2.14, 3.0, 15.71], [-0.0, 4.5, 16.95], [-2.14, 1.5, 18.19], [-4.28, 0.0, 19.42], [-4.28, 3.0, 19.42], [-2.14, 4.5, 20.66], [-8.56, 1.5, 7.07], [-6.42, 0.0, 8.3], [-6.42, 3.0, 8.3], [-4.28, 4.5, 9.54], [-6.42, 1.5, 10.77], [-4.28, 0.0, 12.01], [-4.28, 3.0, 12.01], [-6.42, 4.5, 13.24], [-8.56, 1.5, 14.48], [-6.42, 0.0, 15.71], [-6.42, 3.0, 15.71], [-4.28, 4.5, 16.95], [-6.42, 1.5, 18.19], [0.0, 0.0, 19.42], [0.0, 3.0, 19.42], [-6.42, 4.5, 20.66], [-0.04, 5.33, 33.25], [-1.47, 0.83, 32.58], [-0.04, 0.83, 30.87], [-1.47, 5.33, 30.03], [-0.03, 5.33, 28.37], [-1.46, 0.83, 27.54], [-0.03, 0.83, 25.87], [-1.46, 5.33, 25.07], [-0.03, 5.37, 23.38], [-1.44, 0.83, 22.74], [-0.04, 2.33, 33.25], [-1.47, 3.83, 32.58], [-0.04, 3.83, 30.87], [-1.47, 2.33, 30.03], [-0.03, 2.33, 28.37], [-1.46, 3.83, 27.54], [-0.03, 3.83, 25.87], [-1.46, 2.33, 25.06], [-0.03, 2.29, 23.33], [-1.47, 3.82, 22.73], [-2.89, 5.33, 33.25], [-4.32, 0.83, 32.58], [-2.89, 0.83, 30.87], [-4.32, 5.33, 30.03], [-2.89, 5.33, 28.37], [-4.31, 0.83, 27.54], [-2.89, 0.83, 25.87], [-4.31, 5.32, 25.06], [-2.89, 5.34, 23.37], [-4.31, 0.82, 22.64], [-2.89, 2.33, 33.25], [-4.32, 3.83, 32.58], [-2.89, 3.83, 30.87], [-4.32, 2.33, 30.03], [-2.89, 2.33, 28.37], [-4.31, 3.83, 27.54], [-2.88, 3.83, 25.87], [-4.31, 2.33, 25.06], [-2.9, 2.29, 23.35], [-4.31, 3.78, 22.71], [-5.74, 5.33, 33.25], [-7.17, 0.83, 32.58], [-5.74, 0.83, 30.87], [-7.17, 5.33, 30.03], [-5.74, 5.33, 28.37], [-7.17, 0.83, 27.54], [-5.74, 0.83, 25.87], [-7.17, 5.33, 25.06], [-5.73, 5.33, 23.37], [-7.18, 0.83, 22.73], [-5.74, 2.33, 33.25], [-7.17, 3.83, 32.58], [-5.74, 3.83, 30.87], [-7.17, 2.33, 30.03], [-5.74, 2.33, 28.37], [-7.17, 3.83, 27.54], [-5.74, 3.83, 25.87], [-7.17, 2.34, 25.06], [-5.72, 2.29, 23.35], [-7.15, 3.82, 22.72]], "relaxed_positions_A": [[-4.28, 1.5, 7.07], [-2.14, 0.0, 8.3], [-2.14, 3.0, 8.3], [0.0, 4.5, 9.54], [-2.14, 1.5, 10.77], [0.0, 0.0, 12.01], [0.0, 3.0, 12.01], [-2.14, 4.5, 13.24], [-4.28, 1.5, 14.48], [-2.19, -0.01, 15.74], [-2.16, 2.97, 15.77], [-0.0, 4.54, 16.87], [-2.26, 1.39, 18.32], [-4.29, 0.28, 20.61], [-4.29, 3.0, 19.49], [-2.06, 4.4, 20.45], [-8.56, 1.5, 7.07], [-6.42, 0.0, 8.3], [-6.42, 3.0, 8.3], [-4.28, 4.5, 9.54], [-6.42, 1.5, 10.77], [-4.28, 0.0, 12.01], [-4.28, 3.0, 12.01], [-6.42, 4.5, 13.24], [-8.56, 1.5, 14.48], [-6.37, -0.01, 15.74], [-6.41, 2.97, 15.77], [-4.28, 4.48, 17.03], [-6.32, 1.39, 18.32], [-0.01, 0.05, 19.44], [-0.01, 2.94, 19.16], [-6.53, 4.4, 20.45], [-0.03, 5.34, 33.15], [-1.46, 0.84, 32.47], [-0.03, 0.84, 30.77], [-1.46, 5.34, 29.93], [-0.03, 5.34, 28.26], [-1.45, 0.84, 27.44], [-0.03, 0.84, 25.77], [-1.45, 5.34, 24.97], [-0.03, 5.36, 23.29], [-1.45, 0.85, 22.67], [-0.03, 2.34, 33.15], [-1.46, 3.84, 32.47], [-0.03, 3.84, 30.77], [-1.46, 2.34, 29.93], [-0.03, 2.34, 28.26], [-1.45, 3.84, 27.44], [-0.03, 3.84, 25.77], [-1.46, 2.34, 24.96], [-0.03, 2.31, 23.27], [-1.46, 3.84, 22.62], [-2.88, 5.34, 33.15], [-4.31, 0.84, 32.47], [-2.88, 0.84, 30.77], [-4.31, 5.34, 29.93], [-2.88, 5.34, 28.26], [-4.31, 0.84, 27.44], [-2.88, 0.84, 25.77], [-4.31, 5.34, 24.96], [-2.88, 5.34, 23.29], [-4.31, 0.83, 22.54], [-2.88, 2.34, 33.15], [-4.31, 3.84, 32.47], [-2.88, 3.84, 30.77], [-4.31, 2.34, 29.93], [-2.88, 2.34, 28.26], [-4.31, 3.84, 27.44], [-2.88, 3.84, 25.77], [-4.31, 2.33, 24.96], [-2.88, 2.32, 23.27], [-4.31, 3.82, 22.65], [-5.74, 5.34, 33.15], [-7.16, 0.84, 32.47], [-5.74, 0.84, 30.77], [-7.17, 5.34, 29.93], [-5.73, 5.34, 28.26], [-7.16, 0.84, 27.44], [-5.73, 0.84, 25.77], [-7.16, 5.34, 24.97], [-5.73, 5.34, 23.29], [-7.17, 0.85, 22.67], [-5.74, 2.34, 33.15], [-7.16, 3.84, 32.47], [-5.74, 3.84, 30.77], [-7.17, 2.34, 29.93], [-5.73, 2.34, 28.26], [-7.16, 3.84, 27.44], [-5.73, 3.84, 25.77], [-7.16, 2.34, 24.96], [-5.73, 2.32, 23.27], [-7.15, 3.84, 22.61]], "largest_force_eV_per_A": 0.066}, "notes_on_the_results": {"warnings": ["The joined cell has rearranged, moving an atom of Mn in MnBi by 1.2 Å, and another search could end elsewhere."]}, "run_times": ["structure search with the learned potential PET-MAD and D3 (92 atoms): 112 s on 16 vCPUs (AMD EPYC).", "r²SCAN+rVV10 relaxation of a slab in our DFT code, 3 runs (32 to 92 atoms): 54 to 1,543 s each on 16 vCPUs (AMD EPYC).", "r²SCAN+rVV10 single point of a slab in our DFT code (92 atoms): 384 s on 60 vCPUs (Intel Xeon).", "r²SCAN+rVV10 single point of a slab in our DFT code, 2 runs (32 to 60 atoms): 48 to 69 s each on 16 vCPUs (AMD EPYC)."]}